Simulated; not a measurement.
{"formula": "ScO", "space_group": "P6_3/mmc", "property": "Bader charges", "method": {"name": "r²SCAN, with Bader's analysis of the density", "program": "our DFT code", "known_error": "In our tests on over 100 crystals, our DFT code's and VASP's mean charges of an element differed by 0.01 e in the median, and by about 0.3 e at most, in perchlorates, where our DFT code's match a calculation with all the electrons."}, "notes": ["A Bader charge is not an oxidation state: in a salt it's usually smaller, and in an alloy it also counts how the atoms share the space.", "Our own script averages the atoms' charges, and gives any maximum of the density on a bond between two like atoms of a non-metal or metalloid to those atoms.", "Electrons between the atoms, as in an electride, count as an atom's unless the density has a maximum there."], "values": {"mean_charges_e": {"Sc": 1.53, "O": -1.53}, "mean_basin_volumes_Å3": {"Sc": 10.4, "O": 11.7}}, "structure": {"cell": {"a": 3.097, "c": 5.323}, "sites": [["Sc", "2c", "1/3", "2/3", 0.25], ["O", "2a", 0, 0, 0]], "relaxed_in": "r²SCAN", "starting_structure": "a calculated one from the Alexandria database"}, "ground_state": {"method": "r²SCAN", "program": "our DFT code", "energy_above_hull_meV_per_atom": 83, "magnetic_order": "none"}, "run_times": {"this_property": ["Our DFT code, r²SCAN single point with Bader charges (4 atoms, 5,733 k-points): 9 s on 4 vCPUs (AMD EPYC)."]}}